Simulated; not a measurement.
{"formula": "VFePdPt", "space_group": "I-4m2", "property": "optical response and colour of a metal", "method": {"name": "r²SCAN", "program": "dft", "known_error": "In our tests on 21 metals, its reflectance near 633 nm missed the measured one by 4 percentage points in the median, but by 19 to 28 in copper, TiN and AuAl₂, and in an earlier test by 38 in VN."}, "notes": ["The spectrum is that of independent particles, without local fields or spin–orbit coupling. The free electrons' damping isn't calculated, but taken as 0.1 eV. The transitions between bands are smeared by 0.1 eV, and their lifetimes, which would smooth peaks and dips, are left out.", "A reflectance is a flat surface's at normal incidence, and the colour is that of its mirror reflection in daylight. They and ε are means over polarisations. The film is free-standing and has that mean ε, and the sunlight is AM1.5G. The sphere is far smaller than the wavelength, and a value for a range is a mean over photon energy. The dip is the lowest clear local minimum from 390 to 750 nm, and its place is only rough.", "These are the figures of the magnetic order that is given, and can change much with that order. The plasma energy and colour can be far off if the moments are false.", "The lowest plasmon is taken as the first energy at which ε₁ rises through zero with an ε₂ under 2, or under 5 if that zero is sharp. The strongest peak of energy loss can lie far higher. Over 8 eV ε₁ often grazes zero, so the plasmon can be many eV wide, and another zero could have counted. Its energy hasn't been tested against measurement.", "The remaining notes are on the crystal's structure and ground state.", "r²SCAN puts the magnetic metals Cr, Fe and Co too low in energy beside many of their compounds, so one that has been made can seem unstable, most of all where that element is among its competing phases.", "r²SCAN can give a metal moments that are too large, or that the real one lacks, and can choose the wrong order."], "values": {"unscreened_plasma_energy_of_free_electrons_eV": 3.89, "least_unscreened_plasma_energy_over_polarisations_eV": 3.63, "polarisation_of_plasmon_and_onset": "along c", "lowest_plasmon_eV": 22.57, "interband_onset_eV": null, "reflectance_percent": {"450 nm": 57, "550 nm": 60, "633 nm": 61, "650 nm": 62}, "permittivity_at_633_nm": {"ε1": 1.2, "ε2": 32}, "dip_in_reflectance": {"wavelength_nm": 480, "reflectance_percent": 56}, "interband_ε2": {"0.5 eV": 67, "0.75 eV": 37, "1 eV": 32, "1.25 eV": 38, "1.5 eV": 40, "2 eV": 31, "3 eV": 23, "5 eV": 7.0}, "colour_CIELAB": {"L*": 82, "a*": 1, "b*": 2, "C*": 2}, "sunlight_absorbed_by_an_opaque_piece_percent": 39, "daylight_through_a_10_nm_film_percent": 15, "width_of_hyperbolic_range_eV": 0.0, "absorption_of_a_small_sphere_in_water_um2_per_um3": {"400 to 700 nm": 10, "700 to 1350 nm": 3.2}, "mean_interband_ε2_from_800_to_2500_nm": 40}, "structure": {"cell": {"a": 3.81, "c": 7.756}, "sites": [["V", "2a", 0, 0, 0], ["Fe", "2c", 0, 0.5, 0.25], ["Pd", "2b", 0, 0, 0.5], ["Pt", "2d", 0, 0.5, 0.75]], "relaxed_in": "r²SCAN", "starting_structure": "a calculated one from the Alexandria database"}, "ground_state": {"method": "r²SCAN", "program": "dft", "energy_above_hull_meV_per_atom": 62, "magnetic_order": "ferrimagnetic"}, "notes_on_the_results": {"notes": ["The free electrons' plasma energy is 3.89 eV (3.6 across c and 4.4 along c). The plasmon is given for light polarised along c, where the crystal conducts best. That polarisation's ε₁ first rises through zero at 0.95 eV, but with an ε₂ of 43 that is too damped to count as a plasmon. The lowest zero that is sharp, or has little loss, is the plasmon at 22.57 eV.", "Up to 8 eV, the mean ε₂ of the transitions between bands has a local peak of 40 at 1.5 eV. For light polarised along c, the ε₂ of the transitions between bands is already over 1 at 0.3 eV, the lowest energy that is looked at, so no onset is given. A clear window, in which it stays under 1 just above the plasmon, is looked for only where the plasmon lies under 5 eV.", "At 633 nm, by axis, ε is 5.5 + 35i across c and −7.5 + 25i along c. Depending on the polarisation, it reflects 60% across c and 63% along c, a contrast of 3 points.", "The absorption of a small sphere of it in water has no strong, clear peak between 0.5 and 5 eV, but rises to 72 μm² per μm³ by 5 eV. The sphere's plasmon needs ε₁ near −3.5 and a small ε₂.", "From 1.41 eV to 2.12 eV, ε₁ is negative for one polarisation and positive for another, and that is the widest of several such stretches. But to count as hyperbolic it has to be larger in size than ε₂ in both, and no such range is 0.05 eV wide. Within that stretch it comes nearest at 1.64 eV, where ε is 11 + 39i across c and −11 + 38i along c."]}, "run_times": {"this_property": ["r²SCAN single point with independent-particle optics (4 atoms, 3,888 k-points, 972-point k-mesh for the optics, 73 bands, k·p interpolation between the k-points, spin-polarised): 1.9 min on 4 vCPUs (AMD EPYC)."]}}